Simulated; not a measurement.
{"film": "amorphous Hf₂Si₂O₅N₂", "guest": "Co", "charge": "+2", "method": "Plane-wave PAW DFT in our DFT code, at Γ, in fixed periodic cells with one added atom of the guest. Many starts were proposed by a learned potential, and r²SCAN found every structure here, with a cutoff of 330 eV, coarse grids and a held total spin. Energies are single points at those structures, with a free spin and the program's search for lower electronic states, in r²SCAN, r²SCAN+rVV10 and PBEsol at 570 eV, and in HSE06 and DD-PBE0 at 510 eV. (The cutoffs are smooth, and the program's warnings quote their upper ends, 10% higher.) Another method may prefer another site, spin or path than r²SCAN's. DD-PBE0 is PBE0 with 1/ε∞ of exact exchange, here 0.27. A full shell with a wide gap was tested for a magnetic state only in r²SCAN. There is no spin–orbit coupling, and no thermal or zero-point term. A cell's highest filled and lowest empty Kohn–Sham levels are given where they lie at the guest, shifted for its images, which can put them outside the gap.", "cells": "The film is modelled by 6 periodic cells, with no surface, which were chosen from 12 for a low energy, a wide gap and few dangling bonds. First the learned potential PET-MAD-S 1.6 quenched them from the melt at a median rate of about 70 K/ps, with springs to keep hot anions from pairing. r²SCAN, in an earlier build of our DFT code, then aged each by keeping whichever of over 100 local disturbances lowered it, and r²SCAN+rVV10 relaxed it to zero stress. This record uses 2 of them.", "check_against_measurements": "This film and charge haven't been checked. In the method's main check, which it missed, singly charged ions' barriers in SiO₂ and As₂Se₃ were about a quarter too low. Six looser comparisons were from 56% too low to 31% too high, and four disputed or doubtful measurements were missed by factors of 2 to 9.", "known_errors": "Cells' barriers scatter by a median 21% of their mean. A missed chain leaves a barrier too high, and a missed site too low. Searched twice as hard from another seed, 11 barriers under 2.8 eV moved by a mean of 7% (37% at worst). Higher ones are usually too high: 11 moved by a mean of 12% (39% at worst), mostly downwards. The RPA, at r²SCAN's structures, differed from 113 full shells' barriers by a mean of 4%, and VASP's r²SCAN from 14 barriers by 1%. In cells four times as large, 9 barriers at charge +1 moved by a mean of 1.4%, and 3 other saddles weren't found again. Real films have rarer and deeper traps, and other defects, than a few small cells do.", "film_alone": {"atoms_in_a_cell": {"Hf": 20, "N": 20, "O": 50, "Si": 20}, "density_g_per_cm3": 6.31, "r²SCAN_permittivity_at_Γ_as_a_median_of_three_cells": {"static": 11.9, "optical": 3.76}, "gap_at_Γ_eV": {"r²SCAN": 3.48, "r²SCAN+rVV10": 3.44, "PBEsol": 3.03, "HSE06": 4.38, "DD-PBE0": 5.3}}, "definitions": "A cell's barrier is the highest top on the lowest chain of hops found that takes the guest from its lowest site to a site at least 10 Å away, and counts from the lowest site. The search, in r²SCAN, pulled the guest from the low sites in many directions, ran elastic bands between some of them, converged the saddles that mattered, and relaxed to both sides of each. The other methods were run only at the first site and r²SCAN's one or two highest tops, so they can miss their own highest. It's that atom's own barrier, with no field and no other defect. The charge is the whole cell's, and the barrier has no correction for its images. The film's strain energy is that of its atoms as they stand, with the guest taken away, over the untouched film. Its lasting change compares the last site with the first, each emptied and relaxed. Two of the film's atoms count as bonded up to 0.33 Å over their covalent radii's sum, unless both are Si, Ge, B or P and they share two or more N, O or C neighbours. A bond is listed as broken or made only if their distance also changes by over 0.5 Å, and a metal's contacts with metals, Si or Ge aren't listed.", "this_charge's_mean_energy_over_the_stablest_at_mid-gap_eV": {"r²SCAN": 0.0, "HSE06": 0.0}, "mean_barrier_eV": {"r²SCAN": 2.32, "r²SCAN+rVV10": 2.35, "PBEsol": 2.35, "HSE06": 2.39, "DD-PBE0": 2.43}, "methods_spread_percent_of_r²SCAN's": 5, "methods_agree_on_the_cells'_order": true, "rates": {"about": "log₁₀ of the rate a second of such a move, from each method's mean barrier, with an assumed prefactor of 10¹³ a second, no field, and the film and the charge unchanged. An error of 0.2 eV is 1.5 powers of ten at 400 °C.", "100 °C": {"r²SCAN": -18.3, "r²SCAN+rVV10": -18.7, "PBEsol": -18.7, "HSE06": -19.3, "DD-PBE0": -19.8, "r²SCAN's_slowest_and_fastest_cells": [-23.6, -13.2]}, "400 °C": {"r²SCAN": -4.4, "r²SCAN+rVV10": -4.6, "PBEsol": -4.6, "HSE06": -4.9, "DD-PBE0": -5.2, "r²SCAN's_slowest_and_fastest_cells": [-7.3, -1.5]}}, "by_cell": {"cell 1": {"search": "5 paths that a learned potential proposed, 173 pulls and 10 bands met 95 sites and 22 converged saddles, in 7,498 force calls, of which the last 3,613 gained little or nothing.", "barrier_eV": {"r²SCAN": 2.71, "r²SCAN+rVV10": 2.75, "PBEsol": 2.74, "HSE06": 2.73, "DD-PBE0": 2.76}, "r²SCAN": {"lowest_site": {"film's_bonds_changed": {"broken": {"Hf–O": 2, "Hf–N": 1}, "made": {"Hf–O": 4}}, "neighbours_Å": "O 2.00, N 2.01, O 2.02, N 2.09", "guest's_Bader_charge_e": 1.28, "cell's_moment_μB": 3.0, "guest's_Hirshfeld_moment_μB": 2.6, "highest_filled_level": {"over_the_film's_valence_edge_eV": 0.05, "share_on_the_guest": 0.74}, "lowest_empty_level": {"over_the_film's_valence_edge_eV": 2.21, "share_on_the_guest": 0.81}, "film's_strain_energy_eV": 2.79, "atoms_within_3.6_Å_of_the_guest_xyz": "O 1.14 -1.36 0.93; N 0.80 1.83 -0.17; O -1.61 -0.24 1.20; N -1.09 -0.10 -1.78; O 1.52 0.81 2.37; Si -0.12 2.89 0.77; Si -1.33 -1.81 -1.98; O 0.05 -2.65 -1.47; Hf 2.65 1.41 0.76; O -1.13 2.19 1.88; Hf -3.11 -0.10 -0.36; Si -0.73 1.24 -2.86; Si -2.16 0.90 2.22; O 2.22 -1.19 -2.12; Hf 1.21 -3.13 0.25; O -2.77 1.78 -0.92; O 0.97 1.00 -3.15; O 3.05 1.09 -1.23; N -2.60 -2.16 -0.92"}, "highest_top": {"distance_from_the_lowest_site_Å": 2.5, "film's_bonds_changed_since_then": {"broken": {"Hf–O": 5, "Hf–N": 3}, "made": {"Hf–O": 4, "Hf–N": 2}}, "neighbours_Å": "O 1.93, O 1.99, O 1.99, N 2.00, N 2.22", "guest's_Bader_charge_e": 1.18, "cell's_moment_μB": 3.0, "guest's_Hirshfeld_moment_μB": 2.46, "highest_filled_level": {"over_the_film's_valence_edge_eV": -0.43, "share_on_the_guest": 0.38}, "lowest_empty_level": {"over_the_film's_valence_edge_eV": 1.49, "share_on_the_guest": 0.74}, "film's_strain_energy_eV": 3.36, "atoms_within_3.6_Å_of_the_guest_xyz": "O -1.62 -0.30 -1.00; O 1.25 1.53 -0.20; O 0.83 -0.52 -1.74; N 0.86 -1.49 1.03; N -0.08 0.94 2.00; Si 0.07 -0.77 2.37; Si 1.31 1.79 1.41; Si -2.42 1.01 -0.43; Hf 2.47 -1.53 -0.45; O -1.56 2.41 -0.85; Hf -0.36 -1.97 -2.26; O -2.65 1.00 1.18; O -1.51 -1.16 2.44; Hf 1.90 1.30 -2.14; Si -1.64 1.73 2.24; O 2.54 0.85 1.88"}, "hops": [{"top_eV": 1.47, "neighbours_at_the_top_Å": "O 1.87, O 1.87, O 1.96", "next_site_eV": 0.89, "neighbours_there_Å": "O 1.90, O 1.96, N 2.00, O 2.19", "guest_moves_Å": 2.4, "film's_largest_move_Å": 1.6, "lesser_sites_passed": 1}, {"top_eV": 2.71, "neighbours_at_the_top_Å": "O 1.93, O 1.99, O 1.99, N 2.00, N 2.22", "next_site_eV": 1.08, "neighbours_there_Å": "N 1.98, O 2.09, O 2.17, O 2.17, O 2.29", "guest_moves_Å": 2.9, "film's_largest_move_Å": 2.4, "lesser_sites_passed": 3}, {"top_eV": 1.9, "neighbours_at_the_top_Å": "N 1.87, O 2.04, O 2.11, O 2.24, O 2.29", "next_site_eV": 1.52, "neighbours_there_Å": "N 1.92, O 2.02, O 2.04, O 2.09, O 2.45", "guest_moves_Å": 1.3, "film's_largest_move_Å": 1.8, "lesser_sites_passed": 1}, {"top_eV": 2.32, "neighbours_at_the_top_Å": "O 2.02, O 2.04, N 2.15, N 2.30, O 2.47", "next_site_eV": 1.41, "neighbours_there_Å": "O 2.05, N 2.09, O 2.10, N 2.18, O 2.29", "guest_moves_Å": 2.1, "film's_largest_move_Å": 1.7, "lesser_sites_passed": 2}, {"top_eV": 2.65, "neighbours_at_the_top_Å": "O 1.97, O 1.98, O 2.10", "next_site_eV": 1.87, "neighbours_there_Å": "O 1.90, O 2.02, O 2.06, O 2.11", "guest_moves_Å": 4.6, "film's_largest_move_Å": 0.7, "lesser_sites_passed": 2}, {"top_eV": 2.48, "neighbours_at_the_top_Å": "O 1.95, O 2.08, O 2.16, O 2.40", "next_site_eV": 0.81, "neighbours_there_Å": "O 1.98, N 2.09, N 2.11, O 2.26", "guest_moves_Å": 3.0, "film's_largest_move_Å": 0.3}], "film's_bonds_changed_at_the_end": {"broken": {"Hf–O": 3}, "made": {"Hf–O": 2, "Hf–N": 1}}, "lasting_change_in_the_film_eV": -0.77}}, "cell 2": {"search": "5 paths that a learned potential proposed, 308 pulls and 14 bands met 114 sites and 29 converged saddles, in 10,936 force calls, of which the last 3,659 gained little or nothing.", "barrier_eV": {"r²SCAN": 1.94, "r²SCAN+rVV10": 1.95, "PBEsol": 1.96, "HSE06": 2.06, "DD-PBE0": 2.11}, "r²SCAN": {"lowest_site": {"film's_bonds_changed": {"broken": {"Hf–O": 1}}, "neighbours_Å": "O 1.98, O 2.05, O 2.11, O 2.14, N 2.22, O 2.42", "guest's_Bader_charge_e": 1.32, "cell's_moment_μB": 3.0, "guest's_Hirshfeld_moment_μB": 2.61, "highest_filled_level": {"over_the_film's_valence_edge_eV": -0.58, "share_on_the_guest": 0.53}, "lowest_empty_level": {"over_the_film's_valence_edge_eV": 1.54, "share_on_the_guest": 0.86}, "film's_strain_energy_eV": 1.96, "atoms_within_3.6_Å_of_the_guest_xyz": "O -0.88 -1.77 0.00; O -0.14 0.77 -1.89; O 1.56 -0.77 1.20; O -1.90 0.91 0.41; N 1.20 1.80 0.50; O -0.72 -0.33 2.29; Hf 1.01 1.00 2.43; Si 1.15 0.08 -2.63; O 0.98 -1.52 -2.25; Si -2.24 0.18 1.82; Hf -1.77 2.05 -1.29; Si 2.64 1.55 -0.45; N 2.58 0.66 -1.94; Hf 0.29 -3.13 -1.07; Hf 0.58 -2.18 2.46"}, "highest_top": {"distance_from_the_lowest_site_Å": 7.1, "film's_bonds_changed_since_then": {"made": {"Hf–O": 1}}, "neighbours_Å": "O 1.91, O 2.03, O 2.10, O 2.42", "guest's_Bader_charge_e": 1.3, "cell's_moment_μB": 3.0, "guest's_Hirshfeld_moment_μB": 2.64, "lowest_empty_level": {"over_the_film's_valence_edge_eV": 0.45, "share_on_the_guest": 0.83}, "film's_strain_energy_eV": 2.1, "atoms_within_3.6_Å_of_the_guest_xyz": "O -0.34 1.59 0.99; O 0.95 1.32 -1.22; O 1.61 -1.10 -0.77; O -0.19 -0.54 -2.36; Si 1.32 -0.04 -2.05; N -2.72 1.05 -0.78; Hf -2.48 1.34 1.26; Hf 1.06 2.97 -0.05; O 2.92 -0.35 1.56"}, "hops": [{"top_eV": 1.52, "neighbours_at_the_top_Å": "O 1.84, N 1.91, O 1.92, N 2.37", "next_site_eV": 0.64, "neighbours_there_Å": "O 1.84, N 1.94, N 2.07, O 2.08", "guest_moves_Å": 2.0, "film's_largest_move_Å": 1.6}, {"top_eV": 1.89, "neighbours_at_the_top_Å": "N 1.79, O 1.92", "next_site_eV": 0.98, "neighbours_there_Å": "O 2.03, N 2.06, N 2.23, N 2.25", "guest_moves_Å": 2.9, "film's_largest_move_Å": 1.6, "lesser_sites_passed": 2}, {"top_eV": 1.72, "neighbours_at_the_top_Å": "O 1.99, N 2.02, N 2.12", "next_site_eV": 0.41, "neighbours_there_Å": "N 2.02, N 2.14, N 2.17, O 2.25, O 2.32", "guest_moves_Å": 2.3, "film's_largest_move_Å": 1.1, "lesser_sites_passed": 1}, {"top_eV": 1.44, "neighbours_at_the_top_Å": "N 2.06, N 2.12, O 2.13, N 2.14, Si 2.48", "next_site_eV": 0.7, "neighbours_there_Å": "O 1.99, N 2.01, N 2.12, O 2.24", "guest_moves_Å": 1.1, "film's_largest_move_Å": 1.2}, {"top_eV": 1.94, "neighbours_at_the_top_Å": "O 1.91, O 2.03, O 2.10, O 2.42", "next_site_eV": 1.23, "neighbours_there_Å": "O 1.95, O 1.99, N 1.99, O 2.04", "guest_moves_Å": 3.2, "film's_largest_move_Å": 0.4, "lesser_sites_passed": 1}, {"top_eV": 1.84, "top_is": "a site with next to no barrier beside it", "neighbours_at_the_top_Å": "N 1.85, O 1.88, O 2.08, O 2.32", "next_site_eV": 1.06, "neighbours_there_Å": "O 2.01, O 2.02, N 2.03, O 2.07", "guest_moves_Å": 3.4, "film's_largest_move_Å": 0.6, "lesser_sites_passed": 2}], "film's_bonds_changed_at_the_end": {"broken": {"Hf–O": 2}, "made": {"Hf–O": 1}}, "lasting_change_in_the_film_eV": 0.0}}}, "run_times": ["further relaxations at one charge, in r²SCAN at the searches' cutoff, in our DFT code, 2 runs (111 atoms): 167 to 201 s each on one H100.", "a stretch of the search for hops, in r²SCAN at the searches' cutoff, in our DFT code, 5 runs (111 atoms): 1,387 to 1,679 s each on one H100.", "searches for saddles and their ends with a learned potential, and not DFT, 4 runs (111 atoms): 361 to 537 s each on one shared H100.", "saddles from proposed paths, in r²SCAN at the searches' cutoff, in our DFT code, 2 runs (111 atoms): 232 to 366 s each on one H100.", "single points in r²SCAN, with the search for lower states, in our DFT code, 7 runs (110 to 111 atoms): 80 to 1,562 s each on 8 vCPUs (AMD EPYC 9755, Intel Xeon Platinum 8488C).", "single points in r²SCAN, then r²SCAN+rVV10, then PBEsol, with the search for lower states, in our DFT code, 6 runs (111 atoms): 274 to 727 s each on 8 vCPUs (AMD EPYC 9755).", "single points in HSE06, then DD-PBE0, with the search for lower states, in our DFT code, 6 runs (111 atoms): 36 to 51 s each on one H100.", "relaxations of the film with the guest taken out, in r²SCAN at the searches' cutoff, in our DFT code, 2 runs (110 atoms): 239 to 289 s each on 4 vCPUs (AMD EPYC 9755).", "bands that could complete a lower chain, in r²SCAN at the searches' cutoff, in our DFT code (111 atoms): 140 s on one H100."]}